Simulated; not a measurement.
{"formula": "Rb2PaCl6", "space_group": "P-3m1", "property": "band gap", "method": {"name": "HSE06, without phonons or spin–orbit coupling", "program": "dft", "known_error": "We have no test on such magnets, and in our tests on four magnetic dioxides of actinides HSE06 missed the measured gap by 0.3 eV on average."}, "notes": ["Spin–orbit coupling, which is left out, splits a partly filled f shell, and may change this gap markedly.", "The remaining notes are on the crystal's structure and ground state.", "Few compounds of Pa have been made, so a missing competing phase is likelier than usual.", "A partly filled 5f shell has several states in r²SCAN, and a calculation can end in one that is up to 0.1 eV per atom above the lowest, with another gap and another ranking of the magnetic orders.", "r²SCAN puts the filled 5f levels of protactinium too high and the empty ones too low, so the real gap may be much wider than r²SCAN's, as it was by 1.5 to 2 eV in our tests of three dioxides.", "r²SCAN+rVV10 can choose the wrong magnetic order, or give one to a crystal that really has none."], "caution": "The crystal's structure or ground state is in some doubt; see the notes after the results.", "structure": {"cell": {"a": 7.344, "c": 5.799}, "sites": [["Rb", "2d", "1/3", "2/3", 0.2591], ["Pa", "1a", 0, 0, 0], ["Cl", "6i", 0.1737, 0.8263, 0.7512]], "relaxed_in": "r²SCAN+rVV10", "starting_structure": "a calculated one, made by putting other elements into a structure from the Materials Project or the Crystallography Open Database and relaxing it with the learned potential PET-OMat"}, "values": {"band_gap_eV": 3.38, "gap_type": "direct", "valence_top_at": "M", "conduction_bottom_at": "M", "least_direct_gap_eV": 3.38, "band_gap_with_spin_orbit_eV": null}, "ground_state": {"method": "r²SCAN+rVV10", "program": "dft", "energy_above_hull_meV_per_atom": 0, "band_gap_eV": 1.27, "band_gap_with_spin_orbit_eV": 1.06, "magnetic_order": "ferromagnetic", "kind_of_order_is_decided_in_this_method": false}, "notes_on_the_results": {"notes": ["Both edges belong to the majority spin.", "The valence bands are as high at K, to within 0.01 eV.", "HSE06 with spin–orbit coupling isn't set up here for magnets. The change that the coupling makes in r²SCAN+rVV10 would leave a gap of 3.16 eV, but what it does to this partly filled shell there needn't hold in HSE06.", "The remaining notes are on the crystal's structure and ground state.", "The ground state's moments on protactinium are the spins alone, without the orbital moments that spin–orbit coupling brings. The real moments on protactinium, and their order, may be quite different, or they may vanish.", "The magnetic order is undecided, since the lowest states are too close to rank with confidence.", "The gap depends on the order: in r²SCAN+rVV10 and on the same k-points, another state, with opposed spins and no net moment, has a gap that is 0.05 eV wider."]}, "run_times": {"this_property": ["HSE06 single point with band energies, 2 runs (9 atoms, 36 k-points, bands at 4 k-points, spin-polarised): 90 s to 1.7 min each on 16 vCPUs (AMD EPYC).", "PBEsol+U single point, 2 runs (9 atoms, 12 k-points, spin-polarised): 4 s each on 4 vCPUs (AMD EPYC).", "PBEsol+U search for the lowest filling of the orbitals (9 atoms, 12 k-points, spin-polarised, light settings): 4 s on 4 vCPUs (AMD EPYC).", "Together these used 51 vCPU-minutes."]}}